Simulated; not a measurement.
{"material": "amorphous Fe₆₃B₁₄Co₁₃Ta₁₀", "nominal_atomic_percent": {"B": 14.0, "Co": 13.0, "Fe": 63.0, "Ta": 10.0}, "how_its_cells_were_made": "The learned potential PET-OMat-S 1.0 cooled 4 melts of about 100 atoms (starting temperature 3900 to 4200 K) at 110 to 120 K/ps, with its pressure corrected to DFT's, to 45% of their starting temperature, and then to 300 K in a few ps. VASP, in r²SCAN at one k-point, with collinear spin from a ferromagnetic start, then relaxed each glass's atoms and volume at 0 K. So fast a quench leaves more disorder than a real glass has, and the composition may really crystallise or unmix.", "cell": "Number 1 of 4. One cell's values scatter about the glass's.", "atoms_in_the_cell": {"B": 13, "Co": 13, "Fe": 62, "Ta": 10}, "structure": {"method": "A learned potential's quench, relaxed in r²SCAN by VASP.", "cubic_cell_side_angstrom": 10.403, "positions_angstrom": {"B": [[1.86, 2.33, 1.97], [6.24, 9.1, 4.34], [4.85, 10.11, 1.97], [6.93, 1.79, 1.04], [7.42, 6.06, 0.59], [6.58, 4.79, 5.41], [9.14, 0.2, 3.46], [4.14, 4.66, 10.19], [10.27, 9.35, 7.95], [0.06, 1.97, 6.54], [8.66, 4.98, 10.16], [7.64, 1.15, 6.49], [1.51, 1.35, 9.5]], "Co": [[0.67, 0.91, 3.23], [3.69, 6.25, 3.02], [7.55, 8.6, 5.88], [1.66, 0.31, 0.94], [5.44, 5.6, 1.09], [5.29, 3.96, 6.83], [8.13, 0.53, 10.4], [1.33, 6.77, 2.37], [10.22, 3.93, 5.7], [1.09, 8.59, 6.42], [9.76, 7.62, 4.68], [4.33, 8.39, 4.79], [3.36, 9.45, 6.87]], "Fe": [[3.28, 6.59, 0.64], [0.5, 8.98, 3.22], [8.5, 1.97, 2.41], [3.72, 1.21, 1.38], [9.59, 9.99, 1.5], [2.99, 1.71, 3.58], [6.21, 1.8, 8.12], [9.02, 2.04, 4.97], [8.3, 6.89, 9.3], [0.23, 6.09, 0.04], [9.2, 7.65, 7.18], [3.53, 1.04, 9.25], [4.38, 5.79, 8.24], [2.49, 2.91, 0.02], [10.09, 0.64, 9.29], [1.44, 0.54, 7.18], [8.23, 2.84, 10.06], [7.37, 0.42, 4.49], [0.22, 3.17, 3.34], [8.19, 8.68, 3.38], [1.72, 9.6, 9.04], [10.17, 5.54, 3.7], [5.3, 7.94, 6.99], [5.87, 10.31, 6.25], [7.03, 3.88, 1.52], [0.03, 2.03, 1.01], [2.97, 9.15, 2.7], [1.37, 8.33, 0.64], [1.39, 4.52, 1.57], [1.3, 2.77, 7.99], [9.72, 8.67, 9.83], [2.2, 10.14, 4.88], [2.13, 5.13, 9.23], [8.05, 3.94, 3.97], [8.53, 5.8, 5.52], [7.7, 3.63, 6.69], [4.12, 3.46, 4.63], [3.76, 9.24, 0.35], [8.97, 2.06, 7.83], [4.8, 0.2, 3.99], [7.73, 6.16, 2.7], [5.28, 2.63, 0.08], [0.81, 7.29, 8.46], [0.64, 6.13, 6.08], [1.58, 2.24, 5.32], [7.61, 8.5, 0.69], [4.94, 9.81, 8.46], [0.08, 3.65, 9.8], [6.84, 6.13, 7.21], [2.09, 7.41, 4.52], [6.96, 10.38, 2.25], [5.84, 4.9, 3.42], [6.23, 2.36, 5.25], [5.79, 2.12, 2.8], [2.06, 4.65, 4.08], [3.98, 3.32, 8.57], [2.79, 7.04, 6.87], [9.35, 4.43, 1.62], [6.57, 6.99, 4.64], [9.51, 7.37, 1.69], [5.86, 10.4, 0.14], [3.24, 7.86, 8.92]], "Ta": [[5.57, 7.96, 2.27], [9.69, 10.2, 5.8], [4.48, 5.91, 5.43], [7.72, 9.66, 8.21], [3.85, 3.81, 2.03], [2.48, 4.4, 6.67], [3.86, 1.6, 6.5], [9.53, 5.02, 7.96], [5.75, 7.53, 9.68], [6.49, 4.57, 9.2]]}}, "density": {"method": "The volume that VASP's r²SCAN gave after the learned potential's quench.", "known_error": "Against 31 measured amorphous metals it was 3% high on average, and its root-mean-square error in a change was 9%.", "g_per_cm3": 9.11}}